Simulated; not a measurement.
{"formula": "CrPSe4", "space_group": "C2/m", "property": "relaxed structure and formation energy", "method": {"name": "r²SCAN+rVV10", "program": "dft", "known_error": "On layered crystals in our tests, it missed measured formation enthalpies by 0.08 eV per atom and volumes by 1.9% on average. Its competing phases and elements may have used any of our builds. Put on one zero, their energies agreed within 0.13 meV per atom in nine of ten, but about one magnetic run in fifty ended in another state."}, "notes": ["A learned potential took the relaxation's first steps, and DFT finished it. No distortion of lower symmetry was looked for, except any that an order of spins or orbitals brings, so the crystal may be unstable against one.", "The hull is built from a list of measured and predicted phases of these elements, in the same method. Most of those were relaxed by a learned potential and then loosely by DFT, which in a few left the potential's cell as it was.", "In our tests the cohesive energies of 22 transition metals missed by 0.4 eV per atom on average, and a compound carries its elements' errors in proportion.", "A label such as Se1 counts that element's sites, in the structure's order.", "Our list of phases has no other structure of this formula, so none was compared.", "Its gap is called direct or indirect in the zone of the magnetic cell, which is twice as large as the crystal's primitive cell and folds its bands.", "Without a U, the gap in r²SCAN+rVV10 of a compound with moments on an open d shell can be several times too narrow.", "r²SCAN+rVV10 can choose the wrong magnetic order, or give one to a crystal that really has none."], "values": {"formation_energy_eV_per_atom": -0.424, "energy_above_hull_meV_per_atom": 0, "cohesive_energy_eV_per_atom": 3.44, "band_gap_eV": 0.64, "gap_is_direct": true, "least_direct_gap_eV": 0.64, "density_g_per_cm3": 4.7, "volume_Å3_per_atom": 23.48, "magnetic_order": "antiferromagnetic", "kind_of_order_is_decided_in_this_method": true, "net_moment_μB_per_formula_unit": 0.0, "dimensions_of_bonding": 2, "is_polar": false, "nearest_neighbours_Å": {"P–Se": 2.18, "Cr–Se": 2.52}, "neighbours": {"Cr": "6 Se (2 at 2.52, 2 at 2.56 and 2 at 2.58 Å) [CrSe₆ octahedron, angles 83 to 97°]", "P": "4 Se (2 at 2.18, 1 at 2.25 and 1 at 2.27 Å)", "Se1": "1 P at 2.25 Å and 2 Cr at 2.56 Å", "Se2": "1 P at 2.27 Å and 2 Cr at 2.58 Å", "Se3": "1 P at 2.18 Å and 1 Cr at 2.52 Å (P–Se–Cr 86°)"}, "shortest_distances_of_other_pairs_Å": {"Cr–Cr": 3.73}, "lowest_mixture_of_other_formulas": [{"formula": "CrP2Se6", "space_group": "R3", "share_of_atoms": 0.75, "formation_energy_eV_per_atom": -0.28, "structure_is_from": "Alexandria"}, {"formula": "Cr2Se3", "space_group": "R-3", "share_of_atoms": 0.208, "formation_energy_eV_per_atom": -0.834, "structure_is_from": "the Materials Project"}, {"formula": "Se", "share_of_atoms": 0.042}], "energy_above_that_mixture_meV_per_atom": -40}, "structure": {"cell": {"a": 11.559, "b": 7.596, "c": 6.42, "beta": 91.39}, "sites": [["Cr", "4g", 0, 0.2457, 0], ["P", "4i", 0.2046, 0, 0.8396], ["Se", "4i", 0.1255, 0, 0.1568], ["Se", "4i", 0.3989, 0, 0.8004], ["Se", "8j", 0.1345, 0.2401, 0.6979]], "relaxed_in": "r²SCAN+rVV10", "before_relaxation": {"source": "a calculated one, made by putting other elements into a structure from the Materials Project or the Crystallography Open Database and relaxing it with the learned potential PET-OMat", "space_group": "C2/m", "cell": {"a": 11.643, "b": 7.687, "c": 7.392, "beta": 92.39}, "sites": [["Cr", "4g", 0, 0.2466, 0], ["P", "4i", 0.2019, 0, 0.8575], ["Se", "4i", 0.1253, 0, 0.1356], ["Se", "4i", 0.3985, 0, 0.827], ["Se", "8j", 0.129, 0.2393, 0.7342]]}}, "notes_on_the_results": {"notes": ["Through its 6 Se, Cr shares edges with 2 Cr and 2 P, and corners with 2 P. Through its 4 Se, P shares edges with 2 Cr, and corners with 2 Cr.", "The strongest bonds, judged by their lengths, form layers, and the shortest contact between those is Se–Se at 3.73 Å.", "The formation energy is relative to antiferromagnetic bcc Cr, black P (measured enthalpies usually start from red P or else from white P, which lies higher) and trigonal Se."]}, "run_times": {"relaxation_and_ground_state": ["r²SCAN+rVV10 single point, 2 runs (12 atoms): 13 s (72 k-points, light settings) and 23 s (30 k-points, spin-polarised) on 4 vCPUs (AMD EPYC).", "r²SCAN+rVV10 single point, 23 runs (spin-polarised): from 7 s (12 atoms, 72 k-points, light settings) to 61 s (48 atoms, 18 k-points, light settings) on 16 vCPUs, summing to 6.6 min.", "r²SCAN+rVV10 relaxation, 5 runs (spin-polarised): from 11 s (12 atoms, 72 k-points, 2 steps) to 28 s (12 atoms, 60 k-points, 9 steps) on 16 vCPUs (AMD EPYC), summing to 1.7 min.", "r²SCAN+rVV10 single point with band energies, 2 runs (24 atoms, 98 k-points, spin-polarised): 29 s (bands at 18 k-points) and 72 s (bands at 104 k-points) on 16 vCPUs (AMD EPYC).", "Together these used 2.7 vCPU-hours."]}}